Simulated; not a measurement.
{"formula": "MnS", "space_group": "Fm-3m", "property": "magnetic ground state among collinear orders", "method": {"name": "r²SCAN", "program": "dft", "known_error": "On insulators without a U in our tests, it told rightly whether a magnet has a net moment or is an antiferromagnet in 124 of 135, missed measured ordered moments by 0.4 μB on average, and gave an order to 9 of 22 that really have none."}, "notes": ["The moments are spins alone, and a site's is that within a sphere whose radius is about 0.4 of its atom's shortest bond.", "A real form can lie above another if it is made at high pressure or temperature. DFT can also misrank two forms, as r²SCAN puts rutile above anatase, and hcp Co above bcc.", "The competing phase MnS in space group F-43m has its ions in tetrahedra, and isn't the usual form, which is rock salt."], "caution": "Some of these results are doubtful; see the notes after them.", "values": {"magnetic_order": "antiferromagnetic", "kind_of_order_is_decided_in_this_method": true, "net_moment_μB_per_formula_unit": 0.0, "site_moments_μB": {"Mn": [4.3, -4.3]}, "list_of_orders": [{"order": "the ground state's order (spins opposed in half of the Mn–Mn pairs at 3.69 Å and all at 5.22 Å)", "energy_meV_per_magnetic_atom": -107}, {"order": "spins opposed in 2/3 of the Mn–Mn pairs at 3.69 Å and 1/3 at 5.22 Å", "energy_meV_per_magnetic_atom": -64}, {"order": "spins opposed in 1/3 of the Mn–Mn pairs at 3.69 Å and 1/3 at 5.22 Å", "energy_meV_per_magnetic_atom": -55}, {"order": "spins opposed in 2/3 of the Mn–Mn pairs at 3.69 Å and none at 5.22 Å", "energy_meV_per_magnetic_atom": -28}, {"order": "parallel spins", "energy_meV_per_magnetic_atom": 0}]}, "structure": {"cell": {"a": 5.169}, "sites": [["Mn", "4a", 0, 0, 0], ["S", "4b", 0.5, 0.5, 0.5]], "relaxed_in": "r²SCAN", "starting_structure": "a measured one from the Crystallography Open Database"}, "measured": ["The measured magnetic order is antiferromagnetic, with k = (1/2, 1/2, 1/2), at 20 K, by neutron diffraction, on a powder (Abramova et al., arXiv:1108.4537, 2011).", "The measured ordered moment of its Mn atoms is 4.54 μB, at 4.2 K, by neutron diffraction (quoted by Chmeruk and Núñez-Valdez, arXiv:2107.14717, 2021).", "A real order can be non-collinear, or repeat over a longer distance than any of the few arrangements that are calculated.", "An ordered moment that is measured by neutrons includes the orbital part, and in an antiferromagnet is lowered by zero-point fluctuations of the spins, while a calculated one is the spin within a sphere."], "ground_state": {"method": "r²SCAN", "program": "dft", "energy_above_hull_meV_per_atom": 45}, "notes_on_the_results": {"notes": ["By their coarse meshes of k-points, the list's energies can be several meV off.", "The crystal lies 45 meV per atom above another structure of this formula, a measured one (COD 9008854) in space group F-43m.", "Spins are opposed in half of the Mn–Mn pairs at 3.65 Å and in all at 5.17 Å. The spins form alternating (111) layers, 3.0 Å apart. The pairs that S bridges at over 140° are Mn–S–Mn at 5.17 Å (180°), all opposed.", "This is the lowest state found from five collinear starts. The list's distances and energies, per Mn, are from rougher runs with fewer k-points, on the structure relaxed from parallel spins. With the two compared states relaxed and with the full k-points, this state lies 116 meV per Mn below parallel spins. In the list, the state at 0 is a metal.", "In its magnetic order, a distortion strains the crystal by up to 0.4%, which is averaged out in the structure that is given.", "Without a U, the gap in r²SCAN of a compound with moments on an open d shell can be several times too narrow."]}}